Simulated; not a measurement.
{"formula": "Cr2VS4", "space_group": "Cm", "property": "infrared spectrum", "method": {"name": "r²SCAN, from the harmonic vibrations at Γ and the Born charges, with those charges from Berry phases, and with the electronic permittivity in HSE06", "program": "dft", "known_error": "In our tests of r²SCAN on 200 measured infrared and Raman lines of 41 crystals, half of the frequencies were within 1.6% and nine in ten within 7%, soft ones worst, but no intensity was compared with a measurement; none of those tests was on a magnet."}, "notes": ["In our tests HSE06's electronic permittivity was 5% below the measured one in MnO, and 7 to 25% below PBEsol+U's in four oxides.", "By symmetry, the optical modes are 12A′ + 6A″, seen in both Raman and infrared spectra.", "Only a few kinds of bond are examined in naming a mode's motion, so it may also stretch others.", "The magnetic order has less symmetry than the atoms, and the modes are averaged over its domains, so any splitting that it causes is left out.", "The lines are at their harmonic, transverse frequencies. Stability away from Γ wasn't calculated. Intensities are areas, averaged over directions and for a mole of the formula as it's written. A relative one has the largest as 100. Brackets give the direction of the field that is absorbed. Only the main shares of the kinetic energy are given.", "The remaining notes are on the crystal's structure and ground state.", "r²SCAN can choose the wrong magnetic order, or give one to a crystal that really has none."], "caution": "Some of these results are doubtful; see the notes after them.", "structure": {"cell": {"a": 12.637, "b": 3.417, "c": 6.069, "beta": 117.85}, "sites": [["Cr", "2a", 0, 0, 0], ["Cr", "2a", 0.2648, 0, 0.2825], ["V", "2a", 0.5204, 0, 0.5614], ["S", "2a", 0.1377, 0, 0.8425], ["S", "2a", 0.3807, 0, 0.7339], ["S", "2a", 0.6302, 0, 0.3092], ["S", "2a", 0.8897, 0, 0.2449]], "relaxed_in": "r²SCAN", "starting_structure": "a calculated one from the Materials Project"}, "values": {"infrared_active_lines": 18, "strongest_line_cm-1": 258, "its_intensity_km_per_mol": 359, "total_intensity_km_per_mol": 1980, "highest_polar_longitudinal_frequency_cm-1": 391, "lines": [{"frequency_cm-1": 161, "symmetry": "A″ (∥ b)", "relative_intensity": 1, "raman_active": true, "kinetic_energy": "Cr 48%, S 32%, V 19%"}, {"frequency_cm-1": 172, "symmetry": "A′ (⊥ b)", "relative_intensity": 1, "raman_active": true, "kinetic_energy": "S 47%, Cr 27%, V 26%"}, {"frequency_cm-1": 173, "symmetry": "A″ (∥ b)", "relative_intensity": 0, "raman_active": true, "kinetic_energy": "Cr 46%, V 27%, S 26%"}, {"frequency_cm-1": 192, "symmetry": "A′ (⊥ b)", "relative_intensity": 5, "raman_active": true, "kinetic_energy": "Cr 39%, V 31%, S 30%"}, {"frequency_cm-1": 200, "symmetry": "A′ (⊥ b)", "relative_intensity": 13, "raman_active": true, "kinetic_energy": "Cr 49%, S 36%"}, {"frequency_cm-1": 227, "symmetry": "A′ (⊥ b)", "relative_intensity": 91, "raman_active": true, "kinetic_energy": "Cr 70%, S 15%, V 15%"}, {"frequency_cm-1": 258, "symmetry": "A′ (⊥ b)", "relative_intensity": 100, "raman_active": true, "kinetic_energy": "S 67%, Cr 31%", "motion": "stretches Cr–S"}, {"frequency_cm-1": 259, "symmetry": "A″ (∥ b)", "relative_intensity": 54, "raman_active": true, "kinetic_energy": "S 93%", "motion": "stretches Cr–S"}, {"frequency_cm-1": 275, "symmetry": "A′ (⊥ b)", "relative_intensity": 3, "raman_active": true, "kinetic_energy": "S 69%, V 19%", "motion": "stretches V–S and Cr–S"}, {"frequency_cm-1": 291, "symmetry": "A″ (∥ b)", "relative_intensity": 35, "raman_active": true, "kinetic_energy": "S 75%, Cr 25%", "motion": "stretches Cr–S"}, {"frequency_cm-1": 294, "symmetry": "A′ (⊥ b)", "relative_intensity": 11, "raman_active": true, "kinetic_energy": "S 74%, V 22%", "motion": "stretches V–S"}, {"frequency_cm-1": 325, "symmetry": "A′ (⊥ b)", "relative_intensity": 25, "raman_active": true, "kinetic_energy": "S 60%, Cr 34%", "motion": "stretches Cr–S"}, {"frequency_cm-1": 326, "symmetry": "A″ (∥ b)", "relative_intensity": 20, "raman_active": true, "kinetic_energy": "S 66%, V 17%, Cr 17%"}, {"frequency_cm-1": 331, "symmetry": "A′ (⊥ b)", "relative_intensity": 12, "raman_active": true, "kinetic_energy": "S 82%"}, {"frequency_cm-1": 335, "symmetry": "A″ (∥ b)", "relative_intensity": 39, "raman_active": true, "kinetic_energy": "S 61%, Cr 21%, V 18%"}, {"frequency_cm-1": 340, "symmetry": "A′ (⊥ b)", "relative_intensity": 66, "raman_active": true, "kinetic_energy": "S 80%, Cr 20%", "motion": "stretches Cr–S"}, {"frequency_cm-1": 366, "symmetry": "A′ (⊥ b)", "relative_intensity": 20, "raman_active": true, "kinetic_energy": "S 81%, Cr 15%", "motion": "stretches Cr–S"}, {"frequency_cm-1": 375, "symmetry": "A′ (⊥ b)", "relative_intensity": 56, "raman_active": true, "kinetic_energy": "S 69%, Cr 17%", "motion": "stretches Cr–S"}]}, "ground_state": {"method": "r²SCAN", "program": "dft", "energy_above_hull_meV_per_atom": 45, "magnetic_order": "antiferromagnetic"}, "notes_on_the_results": {"notes": ["The second strongest line, at 227 cm⁻¹, is 91% as strong as the strongest, so a small error could make them change places.", "The Born charges, as means over directions and each element's atoms, are 2.65 for Cr, 0.16 for V and −1.37 for S. A line's dipole needn't follow from the mean Born charges, since their principal values run from 0.66 to 5.10 for Cr, from −0.21 to 0.65 for V and from −2.73 to 0.09 for S.", "The remaining notes are on the crystal's structure and ground state.", "The crystal lies 45 meV per atom above another structure of this formula, one from the Materials Project in space group C2/m.", "In its magnetic order, a distortion strains the crystal by up to 0.4% and shifts atoms by up to 0.07 Å, which is averaged out in the structure that is given.", "Without a U, the gap in r²SCAN of a compound with moments on an open d shell can be several times too narrow."]}, "run_times": {"this_property": ["r²SCAN finite-difference Γ-point phonons with their ground state (14 atoms, 180 k-points, spin-polarised): 37 min on 16 vCPUs (Intel Xeon).", "r²SCAN single point with Berry-phase polarisation, 43 runs (14 atoms, 6×6×6 k-mesh, spin-polarised): 22 s to 2.4 min each on 16 vCPUs, summing to 44 min.", "HSE06 single point (14 atoms, 48 k-points, spin-polarised): 84 s on 16 vCPUs (Intel Xeon).", "HSE06 DFPT permittivity and Born charges with their ground state (14 atoms, 48 k-points, further k-points of its own for the field's response, spin-polarised): 10 min on 32 vCPUs (Intel Xeon).", "Together these used 28 vCPU-hours."]}}